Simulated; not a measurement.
{"material": "amorphous Zr₅₄Ta₄₆ oxide", "family": "optical oxide films and glasses", "design": {"base": "Ta", "second": "Zr", "second_percent": 54, "third": null, "third_percent": 0, "fourth": null, "fourth_percent": 0}, "nominal_atomic_percent": {"O": 69.04, "Ta": 14.24, "Zr": 16.72}, "method": "One cell of this glass, which learned potentials quenched from the melt and DFT then relaxed. One cell's values scatter about the glass's. Springs kept the hot anions from pairing. So fast a quench leaves more disorder than a real glass has, and the composition may really crystallise or unmix. VASP then calculated the cells in r²SCAN+rVV10 at one k-point, without spin. A cell counts as relaxed if no force is over 0.15 eV/Å. A learned potential proposes how the ions follow a strain or a field, and directions in which it slides are pinned. That can leave one cell's modulus a fifth too high. The moduli are Voigt's averages, an upper bound. Neighbours are counted within 1.32 times the cation's usual distance to its three nearest anions, and their means are over the cations. The mean bond length averages each kind of bond's median. The formation energy is from the elements' crystals and molecules, whose runs had their own cutoff and k-meshes, with no correction. The electrons' responses are plain r²SCAN's. The spectrum is of independent electrons on a finer mesh, with the empty bands raised by HSE06's shift. Tauc's line is fitted where α is 30,000 to 200,000 per cm, and no gap is given where it ends well below the cells' lowest transitions. The index is at 633 nm, from ε∞ in a finite field, with that spectrum's dispersion.", "check_against_measurements": {"summary": "Against measurements on dense films and bulk glasses of oxides and oxynitrides, this method's mean error, and its root-mean-square error in a change, were: density 1% low and 5% (45 cases); Young's modulus 18% low and 21% (29 cases); index 1% high and 3% (34 cases); dielectric constant κ 3% low and 37% (76 cases); Tauc gap 13% low and 23% (31 cases, and 1 with no value). Over amorphous materials of all sorts, they were 1% high and 2% for 50 bond lengths, and 1% high and 13% for 53 coordination numbers. No formation energy or thermal conductivity was compared.", "properties": {"density": {"bar": "met", "least_change_taken_as_resolved": "12%"}, "Young's modulus": {"bar": "missed, with an error in a change of 21% (23% among films), against a bar of 11% and 64% for predicting no change", "least_change_taken_as_resolved": "26%"}, "refractive index": {"bar": "missed, with an error in a change of 4.1% among films, against a bar of 3.5% and 19% for predicting no change", "least_change_taken_as_resolved": "7%"}, "dielectric constant κ": {"bar": "missed, with an error in a change of 37% (45% among films), against a bar of 15% and 90% for predicting no change", "least_change_taken_as_resolved": "57%"}, "Tauc gap": {"bar": "missed, with an error in a change of 23%, against a bar of 9% and 39% for predicting no change", "least_change_taken_as_resolved": "26%"}, "mean bond length": {"bar": "missed, with an error in a change of 2.7% among films, against a bar of 2% and 22% for predicting no change", "least_change_taken_as_resolved": "4%"}, "mean coordination number": {"bar": "missed, with an error in a change of 13% (15% among films), against a bar of 10% and 69% for predicting no change", "least_change_taken_as_resolved": "17%"}}}, "known_limit": "In the comparison with measurements, five of nine films with much La or Zr had a calculated κ of 1.6 to 1.8 times the measured one, though two of LaLuO₃ had a third too little. So a rise in κ that comes from adding either may not be real.", "atoms_in_the_cell": {"O": 67, "Ta": 14, "Zr": 16}, "density_g_per_cm3": 6.511, "youngs_modulus_gpa": 87.391, "mean_coordination": 5.9, "mean_bond_length_angstrom": 2.046, "formation_energy_ev_per_atom": -3.328, "bulk_modulus_gpa": 91.68, "shear_modulus_gpa": 32.581, "failures": [], "structure_from_the_learned_potential": {"cubic_cell_side_angstrom": 10.941, "positions_angstrom": {"O": [[8.085, 1.892, 6.281], [9.249, 6.658, 6.647], [8.327, 8.937, 4.827], [3.936, 6.934, 1.927], [6.896, 8.379, 2.84], [6.408, 5.794, 2.114], [6.325, 6.968, 5.634], [4.714, 5.088, 4.406], [1.523, 1.803, 8.613], [6.399, 2.842, 2.436], [3.444, 0.857, 6.361], [8.85, 4.4, 1.723], [1.379, 0.661, 2.166], [6.111, 1.313, 10.901], [4.094, 8.397, 5.304], [2.292, 3.608, 5.614], [2.706, 4.529, 2.175], [2.647, 5.493, 10.27], [6.601, 7.617, 0.045], [5.62, 4.199, 10.92], [0.632, 6.919, 10.757], [3.515, 2.578, 3.529], [9.562, 10.353, 6.694], [0.407, 10.361, 9.688], [4.115, 0.848, 9.385], [6.407, 2.771, 8.238], [7.552, 7.981, 8.343], [4.746, 9.39, 1.461], [1.107, 10.632, 7.053], [0.326, 3.807, 10.506], [7.794, 4.421, 5.868], [5.207, 4.962, 6.978], [6.164, 10.367, 6.399], [5.539, 2.37, 5.273], [9.611, 2.733, 4.175], [5.644, 9.698, 9.762], [2.359, 6.085, 4.894], [0.86, 1.134, 4.765], [0.559, 5.972, 2.553], [7.167, 0.323, 3.726], [4.258, 10.691, 4.036], [9.364, 0.955, 1.774], [8.335, 10.726, 9.268], [10.623, 2.05, 6.903], [1.182, 4.868, 8.092], [0.281, 8.106, 5.567], [9.349, 8.396, 10.124], [2.788, 6.748, 7.359], [9.886, 10.694, 4.082], [2.843, 10.534, 0.098], [3.593, 3.453, 8.389], [0.272, 7.257, 8.128], [1.802, 8.509, 1.61], [8.799, 6.183, 3.824], [7.957, 3.105, 10.805], [1.763, 9.733, 4.165], [2.327, 8.517, 9.603], [9.689, 1.822, 9.671], [7.576, 10.129, 0.771], [3.022, 2.867, 10.852], [9.402, 4.05, 7.997], [9.997, 9.078, 1.761], [8.847, 5.572, 10.059], [0.576, 3.057, 2.514], [10.655, 4.724, 5.381], [4.139, 0.97, 1.755], [3.651, 9.581, 7.669]], "Ta": [[1.979, 3.62, 9.318], [9.422, 3.319, 6.132], [3.071, 4.427, 4.071], [7.426, 9.035, 9.879], [10.682, 1.43, 3.144], [9.513, 3.813, 9.865], [8.097, 7.121, 5.233], [0.359, 9.956, 5.353], [5.717, 7.546, 1.681], [6.95, 4.191, 1.338], [4.352, 10.114, 6.02], [6.259, 3.531, 6.543], [1.914, 6.814, 9.066], [4.764, 10.813, 0.076]], "Zr": [[7.894, 10.905, 5.624], [10.281, 0.426, 8.302], [2.491, 2.426, 1.762], [5.012, 2.769, 9.676], [0.784, 6.269, 6.264], [9.252, 6.938, 8.699], [0.258, 8.861, 0.22], [2.47, 10.577, 8.936], [5.353, 1.414, 3.516], [8.196, 1.032, 10.941], [2.86, 10.072, 2.444], [1.804, 1.884, 6.415], [8.403, 9.768, 2.662], [2.07, 6.4, 1.332], [10.116, 4.765, 3.159], [4.328, 6.525, 5.897]]}}, "structure_relaxed_by_dft": {"cubic_cell_side_angstrom": 10.89, "positions_angstrom": {"O": [[8.258, 1.838, 6.352], [8.96, 6.719, 6.368], [8.353, 9.002, 4.768], [3.959, 6.868, 2.035], [7.018, 8.203, 2.915], [6.405, 5.721, 2.125], [6.214, 6.874, 5.323], [4.739, 4.717, 4.858], [1.48, 1.729, 8.694], [6.472, 2.814, 2.356], [3.445, 0.921, 6.281], [8.986, 4.268, 1.375], [1.441, 0.65, 2.222], [6.084, 1.283, 10.783], [4.111, 8.403, 5.307], [2.034, 3.632, 5.434], [2.836, 4.476, 2.163], [2.656, 5.436, 10.187], [6.574, 7.572, 0.087], [5.515, 4.164, 10.865], [0.612, 6.767, 10.759], [3.552, 2.547, 3.563], [9.587, 10.348, 6.646], [0.314, 10.356, 9.699], [4.093, 0.812, 9.343], [6.272, 2.85, 8.008], [7.354, 7.909, 8.276], [4.787, 9.309, 1.504], [1.124, 10.673, 7.079], [0.354, 3.85, 10.471], [7.649, 4.361, 5.863], [5.223, 5.304, 7.283], [6.158, 10.321, 6.47], [5.643, 2.275, 5.27], [9.589, 2.76, 4.164], [5.631, 9.606, 9.711], [2.494, 6.109, 4.843], [0.841, 1.152, 4.841], [0.666, 5.867, 2.664], [7.207, 0.339, 3.727], [4.319, 10.633, 4.029], [9.346, 0.97, 1.782], [8.321, 10.673, 9.246], [10.657, 2.23, 6.974], [1.266, 4.771, 7.998], [0.318, 8.091, 5.589], [9.292, 8.208, 9.936], [2.644, 6.822, 7.313], [9.965, 10.61, 3.992], [2.859, 10.414, 0.13], [3.51, 3.282, 8.198], [0.086, 6.973, 8.063], [1.798, 8.423, 1.581], [8.744, 6.044, 3.596], [7.753, 3.048, 10.599], [1.828, 9.705, 4.208], [2.07, 8.463, 9.515], [9.62, 1.94, 9.634], [7.517, 10.086, 0.785], [3.076, 2.837, 10.774], [9.342, 4.302, 8.045], [9.942, 8.993, 1.699], [8.515, 5.583, 10.034], [0.645, 3.037, 2.477], [10.526, 4.776, 5.338], [4.171, 0.95, 1.746], [3.585, 9.561, 7.646]], "Ta": [[1.97, 3.58, 9.316], [9.358, 3.407, 6.223], [3.081, 4.381, 4.084], [7.443, 8.944, 9.827], [10.675, 1.443, 3.186], [9.402, 3.91, 10.024], [7.942, 7.16, 4.858], [0.39, 9.964, 5.38], [5.729, 7.51, 1.731], [6.921, 4.174, 1.225], [4.353, 10.119, 6.021], [5.97, 3.784, 6.42], [1.759, 6.699, 9.023], [4.784, 10.722, 0.073]], "Zr": [[7.855, 0.004, 5.655], [10.233, 0.533, 8.284], [2.568, 2.389, 1.756], [5.007, 2.71, 9.541], [0.814, 6.248, 6.148], [8.959, 6.696, 8.42], [0.207, 8.742, 0.143], [2.41, 10.518, 8.949], [5.409, 1.41, 3.511], [8.173, 1.033, 0.015], [2.866, 9.979, 2.465], [1.836, 1.952, 6.499], [8.424, 9.771, 2.658], [2.095, 6.343, 1.366], [10.084, 4.664, 3.069], [4.278, 6.561, 5.988]]}}, "run_times": ["melt and quench on the learned potential PET-MAD-S 1.6 (with VASP's single points, to correct its pressure), 6 runs (97 to 100 atoms): 4,571 to 6,487 s each on 4 vCPUs (AMD EPYC, Intel Xeon).", "r²SCAN+rVV10 relaxation in VASP, 6 runs (97 to 100 atoms): 451 to 1,132 s each on 16 vCPUs (AMD EPYC, Intel Xeon).", "r²SCAN response to a field in VASP, 4 runs (97 to 100 atoms): 1,286 to 4,503 s each on 16 vCPUs (AMD EPYC, Intel Xeon).", "r²SCAN+rVV10 force constants in VASP, 4 runs (97 to 100 atoms): 523 to 676 s each on 16 vCPUs (AMD EPYC, Intel Xeon).", "r²SCAN+rVV10 elastic constants in VASP, 5 runs (97 to 100 atoms): 746 to 2,002 s each on 16 vCPUs (AMD EPYC, Intel Xeon).", "HSE06 levels in VASP, 4 runs (97 to 100 atoms): 162 to 438 s each on 16 vCPUs (AMD EPYC, Intel Xeon).", "r²SCAN optical spectrum in VASP, 4 runs (97 to 100 atoms): 842 to 1,403 s each on 16 vCPUs (AMD EPYC, Intel Xeon).", "r²SCAN response to a field in VASP (again, by damped steps, as the Born charges had missed their sum rule) (100 atoms): 2,277 s on 16 vCPUs (Intel Xeon).", "r²SCAN+rVV10 elastic constants in VASP, with no result: 1,248 s on 16 vCPUs (AMD EPYC)."]}